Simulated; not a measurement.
{"formula": "CsRbNiCl4", "space_group": "P2_1/m", "property": "Bader charges", "method": {"name": "r²SCAN+U+rVV10 (U = 2.4 eV on Ni), with Bader's analysis of the density", "program": "our DFT code", "known_error": "In our tests on over 100 crystals, our DFT code's and VASP's mean charges of an element differed by 0.01 e in the median, and by about 0.3 e at most, in perchlorates, where our DFT code's match a calculation with all the electrons."}, "notes": ["A Bader charge is not an oxidation state: in a salt it's usually smaller, and in an alloy it also counts how the atoms share the space.", "Our own script averages the atoms' charges, and gives any maximum of the density on a bond between two like atoms of a non-metal or metalloid to those atoms.", "The remaining notes are on the crystal's structure and ground state.", "In our tests on five chlorides and bromides, the gap in r²SCAN with a U was up to 1.5 eV too narrow.", "r²SCAN+U+rVV10 can choose the wrong magnetic order, or give one to a crystal that really has none."], "values": {"mean_charges_e": {"Cs": 0.88, "Rb": 0.86, "Ni": 1.11, "Cl": -0.71}, "mean_basin_volumes_Å3": {"Cs": 38.4, "Rb": 26.6, "Ni": 12.5, "Cl": 33.5}}, "structure": {"cell": {"a": 6.478, "b": 7.076, "c": 9.545, "beta": 104.98}, "sites": [["Cs", "2e", 0.2343, 0.25, 0.4078], ["Rb", "2e", 0.6629, 0.25, 0.9657], ["Ni", "2e", 0.1018, 0.25, 0.7885], ["Cl", "2e", 0.1871, 0.25, 0.0357], ["Cl", "2e", 0.7695, 0.25, 0.6411], ["Cl", "4f", 0.2781, -0.002, 0.7338]], "relaxed_in": "r²SCAN+U+rVV10 (U = 2.4 eV on Ni)", "starting_structure": "a calculated one from the Alexandria database"}, "ground_state": {"method": "r²SCAN+U+rVV10", "program": "our DFT code", "energy_above_hull_meV_per_atom": 67, "magnetic_order": "antiferromagnetic"}, "run_times": {"this_property": ["Our DFT code, r²SCAN+U+rVV10 single point with Bader charges (28 atoms, 48 k-points, spin-polarised): 77 s on 16 vCPUs (Intel Xeon)."]}}